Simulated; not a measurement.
{"formula": "In3(PO4)2", "space_group": "I-43d", "property": "large polarons", "method": {"name": "r²SCAN, by Fröhlich's model and Feynman's solution of it, from the band masses, the Born charges and the vibrations at Γ", "program": "dft", "known_error": "In our tests on six simple semiconductors and halides, the electrons' coupling lay within 20% of the value that follows from measurements in five (listed by Devreese, arXiv:cond-mat/0004497) and was half of it in CuCl (whose measured phonon we took from memory), and holes, edges of d or f bands and compounds of Pb, Bi or Po weren't tested."}, "notes": ["Spin–orbit coupling is left out. Where an edge is made of the levels of In, other than s levels, it can change that carrier's mass severalfold, and the other values change with the mass.", "Masses are in electron masses, at the polar phonons' energy from each band edge, and α is the Fröhlich coupling. The model leaves out short-range forces, which can trap a carrier whatever its α.", "The remaining notes are on the crystal's structure and ground state.", "The gap in r²SCAN is typically 20 to 30% too narrow, by our tests."], "caution": "Some of these results are doubtful; see the notes after them.", "values": {"electron_frohlich_coupling": 6.21, "electron_polaron_binding_meV": null, "electron_polaron_mass_m_e": null, "hole_frohlich_coupling": 7.46, "hole_polaron_binding_meV": null, "hole_polaron_mass_m_e": null, "mean_longitudinal_polar_phonon_meV": 34}, "structure": {"cell": {"a": 11.165}, "sites": [["In", "24d", 0.2558, 0, 0.25], ["P", "16c", 0.0452, 0.0452, 0.0452], ["O", "16c", 0.214, 0.214, 0.214], ["O", "48e", 0.0376, 0.3812, 0.1263]], "relaxed_in": "r²SCAN", "starting_structure": "a measured one from the Crystallography Open Database"}, "ground_state": {"method": "r²SCAN", "program": "dft", "energy_above_hull_meV_per_atom": 0, "magnetic_order": "none"}, "notes_on_the_results": {"notes": ["ε∞ is 3.73 and ε₀ is 23.6, and 1/ε∞ − 1/ε₀, as a mean over directions, is 0.226. The longitudinal polar modes that screen most lie between 8 and 138 meV. One mean stands for them only roughly.", "Electrons, at Γ: the conductivity mass is 1.5, and α uses ⟨√m⟩² = 1.5, over 3 bands. Summed over the polar modes, α is 6.21, and with a mean phonon of 34 meV the length √(ħ/2mω) is 8.5 Å. The polaron is bound by 241 meV, and its mass is 12. The bands' mixing, which is left out, would make the polaron heavier. The polaron's binding and mass count as no value, since so strongly coupled a carrier may well trap itself and hop, which a large polaron's model doesn't describe.", "Holes, at Γ: the conductivity mass is 2.2, and α uses ⟨√m⟩² = 2.2, over 2 bands. Summed over the polar modes, α is 7.46, and with a mean phonon of 34 meV the length √(ħ/2mω) is 7.1 Å. The polaron is bound by 304 meV, and its mass is 53. The bands' mixing, which is left out, would make the polaron heavier. By direction and band, the masses run from about 1.2 to 4.3 or more, so one mass stands for them only roughly. The polaron's binding and mass count as no value, since so strongly coupled a carrier may well trap itself and hop, which a large polaron's model doesn't describe. Another valley at P, 0.10 eV further from the gap, is left out.", "The lowest vibration at Γ, at 16 cm⁻¹, is too near zero to tell whether the crystal would distort."]}, "run_times": {"this_property": ["r²SCAN DFPT Γ-point phonons, permittivity and Born charges with their ground state (52 atoms, 3×3×3 k-mesh, further k-points of its own for the field's response): 2.8 min on 16 vCPUs (AMD EPYC).", "r²SCAN single point with band energies (52 atoms, 3×3×3 k-mesh, bands at 49 k-points): 52 s on 16 vCPUs (AMD EPYC).", "r²SCAN single point with band energies, 3 runs (52 atoms, 3×3×3 k-mesh, bands at 2 k-points): 26 to 33 s each on 4 vCPUs (AMD EPYC), summing to 91 s.", "Together these used 64 vCPU-minutes."]}}